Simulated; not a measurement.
{"formula": "BaY2Ag3", "space_group": "P4/mmm", "property": "optical response and colour of a metal", "method": {"name": "r²SCAN", "program": "dft", "known_error": "In our tests on 21 metals, its reflectance near 633 nm missed the measured one by 4 percentage points in the median, but by 19 to 28 in copper, TiN and AuAl₂, and in an earlier test by 38 in VN."}, "notes": ["The spectrum is that of independent particles, without local fields or spin–orbit coupling. The free electrons' damping isn't calculated, but taken as 0.1 eV. The transitions between bands are smeared by 0.1 eV, and their lifetimes, which would smooth peaks and dips, are left out.", "A reflectance is a flat surface's at normal incidence, and the colour is that of its mirror reflection in daylight. They and ε are means over polarisations. The film is free-standing and has that mean ε, and the sunlight is AM1.5G. The sphere is far smaller than the wavelength, and a value for a range is a mean over photon energy. The dip is the lowest clear local minimum from 390 to 750 nm, and its place is only rough.", "r²SCAN puts the filled d bands of Ag too high, so any transitions from them begin too low, in a true metal by some tenths of an eV.", "The lowest plasmon is taken as the first energy at which ε₁ rises through zero with an ε₂ under 2, or under 5 if that zero is sharp. The strongest peak of energy loss can lie far higher. Over 8 eV ε₁ often grazes zero, so the plasmon can be many eV wide, and another zero could have counted. Its energy hasn't been tested against measurement."], "values": {"unscreened_plasma_energy_of_free_electrons_eV": 4.25, "least_unscreened_plasma_energy_over_polarisations_eV": 2.66, "polarisation_of_plasmon_and_onset": "across c", "lowest_plasmon_eV": 10.07, "interband_onset_eV": null, "reflectance_percent": {"450 nm": 40, "550 nm": 35, "633 nm": 35, "650 nm": 42}, "permittivity_at_633_nm": {"ε1": -0.85, "ε2": 4.7}, "dip_in_reflectance": {"wavelength_nm": 600, "reflectance_percent": 28}, "interband_ε2": {"0.5 eV": 79, "0.75 eV": 39, "1 eV": 20, "1.25 eV": 14, "1.5 eV": 7.0, "2 eV": 4.7, "3 eV": 8.6, "5 eV": 4.1}, "plasmonic_quality_−ε1/ε2_at_633_nm": 0.18, "colour_CIELAB": {"L*": 65, "a*": -3, "b*": -7, "C*": 8}, "sunlight_absorbed_by_an_opaque_piece_percent": 42, "daylight_through_a_10_nm_film_percent": 49, "width_of_hyperbolic_range_eV": 0.0, "absorption_of_a_small_sphere_in_water_um2_per_um3": {"400 to 700 nm": 27, "700 to 1350 nm": 9.8}, "mean_interband_ε2_from_800_to_2500_nm": 28}, "structure": {"cell": {"a": 3.749, "c": 11.361}, "sites": [["Ba", "1a", 0, 0, 0], ["Y", "2g", 0, 0, 0.3447], ["Ag", "1d", 0.5, 0.5, 0.5], ["Ag", "2h", 0.5, 0.5, 0.2112]], "relaxed_in": "r²SCAN", "starting_structure": "a calculated one from the Alexandria database"}, "ground_state": {"method": "r²SCAN", "program": "dft", "energy_above_hull_meV_per_atom": 37, "magnetic_order": "none"}, "notes_on_the_results": {"notes": ["The free electrons' plasma energy is 4.25 eV (4.9 across c and 2.7 along c). The plasmon is given for light polarised across c, where the crystal conducts best. That polarisation's ε₁ first rises through zero at 2.00 eV, but with an ε₂ of 4.7 that is too damped to count as a plasmon. With such a loss a zero counts only if its width is under a fifth of its energy, and this one's width is 0.52 eV. The lowest zero that is sharp, or has little loss, is the plasmon at 10.07 eV.", "Up to 8 eV, the mean ε₂ of the transitions between bands has local peaks of 9.7 at 2.4 eV and 5.5 at 5.4 eV. For light polarised across c, the ε₂ of the transitions between bands is already over 1 at 0.3 eV, the lowest energy that is looked at, so no onset is given. A clear window, in which it stays under 1 just above the plasmon, is looked for only where the plasmon lies under 5 eV.", "Between 0.5 and 5 eV, a small sphere of it in water absorbs with its most prominent peak at 1.87 eV, where its cross-section for each volume is 42 μm² per μm³ and ε is −2.6 + 4.5i for the polarisation that absorbs most. By 5 eV that cross-section has risen further, to 65. The sphere's plasmon needs ε₁ near −3.5 and a small ε₂.", "From 2.46 eV to 3.05 eV, ε₁ is negative for one polarisation and positive for another, and that is the widest of several such stretches. But to count as hyperbolic it has to be larger in size than ε₂ in both, and no such range is 0.05 eV wide. Within that stretch it comes nearest at 2.80 eV, where ε is 1.2 + 8.9i across c and −1.6 + 7.9i along c."]}, "run_times": {"this_property": ["r²SCAN single point with independent-particle optics (6 atoms, 384 k-points, 192-point k-mesh for the optics, 107 bands, k·p interpolation between the k-points): 39 s on 4 vCPUs (AMD EPYC)."]}}